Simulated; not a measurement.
{"formula": "CaZnGa", "space_group": "C2/m", "property": "optical response and colour of a metal", "method": {"name": "r²SCAN", "program": "dft", "known_error": "In our tests on 21 metals, its reflectance near 633 nm missed the measured one by 4 percentage points in the median, but by 19 to 28 in copper, TiN and AuAl₂, and in an earlier test by 38 in VN."}, "notes": ["The spectrum is that of independent particles, without local fields or spin–orbit coupling. The free electrons' damping isn't calculated, but taken as 0.1 eV. The transitions between bands are smeared by 0.1 eV, and their lifetimes, which would smooth peaks and dips, are left out.", "A reflectance is a flat surface's at normal incidence, and the colour is that of its mirror reflection in daylight. They and ε are means over polarisations. The film is free-standing and has that mean ε, and the sunlight is AM1.5G. The sphere is far smaller than the wavelength, and a value for a range is a mean over photon energy. The dip is the lowest clear local minimum from 390 to 750 nm, and its place is only rough.", "The lowest plasmon is taken as the first energy at which ε₁ rises through zero with an ε₂ under 2, or under 5 if that zero is sharp. The strongest peak of energy loss can lie far higher. Over 8 eV ε₁ often grazes zero, so the plasmon can be many eV wide, and another zero could have counted. Its energy hasn't been tested against measurement."], "caution": "The crystal's structure or ground state is in some doubt; see the notes after the results.", "values": {"unscreened_plasma_energy_of_free_electrons_eV": 4.26, "least_unscreened_plasma_energy_over_polarisations_eV": 3.53, "polarisation_of_plasmon_and_onset": "in the direction in which the crystal conducts best", "lowest_plasmon_eV": 12.77, "interband_onset_eV": null, "reflectance_percent": {"450 nm": 57, "550 nm": 61, "633 nm": 57, "650 nm": 57}, "permittivity_at_633_nm": {"ε1": -0.51, "ε2": 25}, "dip_in_reflectance": {"wavelength_nm": 400, "reflectance_percent": 51}, "interband_ε2": {"0.5 eV": 29, "0.75 eV": 27, "1 eV": 32, "1.25 eV": 22, "1.5 eV": 19, "2 eV": 25, "3 eV": 11, "5 eV": 4.9}, "plasmonic_quality_−ε1/ε2_at_633_nm": 0.02, "colour_CIELAB": {"L*": 82, "a*": -3, "b*": 3, "C*": 4}, "sunlight_absorbed_by_an_opaque_piece_percent": 42, "daylight_through_a_10_nm_film_percent": 19, "width_of_hyperbolic_range_eV": 0.0, "absorption_of_a_small_sphere_in_water_um2_per_um3": {"400 to 700 nm": 16, "700 to 1350 nm": 5.1}, "mean_interband_ε2_from_800_to_2500_nm": 26}, "structure": {"cell": {"a": 10.555, "b": 4.454, "c": 7.255, "beta": 133.21}, "sites": [["Ca", "4i", 0.0406, 0, 0.2933], ["Zn", "4i", 0.334, 0, 0.2787], ["Ga", "4i", 0.3372, 0, 0.8887]], "relaxed_in": "r²SCAN", "starting_structure": "a calculated one from the Alexandria database"}, "ground_state": {"method": "r²SCAN", "program": "dft", "energy_above_hull_meV_per_atom": 8, "magnetic_order": "none"}, "notes_on_the_results": {"notes": ["The free electrons' plasma energy is 4.26 eV (4.7 along b, 4.5 at 16° from a and 3.5 at 27° from c). The plasmon is given for light polarised in the direction in which the crystal conducts best. That polarisation's ε₁ first rises through zero at 1.46 eV, but with an ε₂ of 22 that is too damped to count as a plasmon. The lowest zero that is sharp, or has little loss, is the plasmon at 12.77 eV.", "Up to 8 eV, the mean ε₂ of the transitions between bands has local peaks of 33 at 1.0 eV and 26 at 1.9 eV. For light polarised in the direction in which the crystal conducts best, the ε₂ of the transitions between bands is already over 1 at 0.3 eV, the lowest energy that is looked at, so no onset is given. A clear window, in which it stays under 1 just above the plasmon, is looked for only where the plasmon lies under 5 eV.", "At 633 nm, by axis, ε is −5.2 + 32i at 20° from c, −2.2 + 20i along b and 5.9 + 25i at 64° from a. Depending on the polarisation, the reflectance runs from 52 to 64%, a contrast of 12 points.", "The absorption of a small sphere of it in water has no strong, clear peak between 0.5 and 5 eV, but rises to 107 μm² per μm³ by 5 eV. The sphere's plasmon needs ε₁ near −3.5 and a small ε₂.", "From 0.65 eV to 2.20 eV, ε₁ is negative for one polarisation and positive for another, and that is the widest of several such stretches. But to count as hyperbolic it has to be larger in size than ε₂ in both, and no such range is 0.05 eV wide. Within that stretch it comes nearest at 1.28 eV, where ε is −14 + 28i at 26° from a and 14 + 16i at 17° from c.", "The remaining notes are on the crystal's structure and ground state.", "The crystal lies 8 meV per atom above another structure of this formula, one from our own calculations in space group Imm2."]}, "run_times": {"this_property": ["r²SCAN single point with independent-particle optics (6 atoms, 500 k-points, 250-point k-mesh for the optics, 82 bands, k·p interpolation between the k-points): 66 s on 4 vCPUs (AMD EPYC)."]}}